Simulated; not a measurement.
{"material": "amorphous Zr₄₃Ba₂₉Ta₂₃Al₅ oxide", "family": "optical oxide films and glasses", "design": {"base": "Zr", "second": "Ba", "second_percent": 29, "third": "Al", "third_percent": 5, "fourth": "Ta", "fourth_percent": 23}, "nominal_atomic_percent": {"Al": 1.79, "Ba": 10.36, "O": 64.29, "Ta": 8.21, "Zr": 15.36}, "method": "One cell of this glass, which learned potentials quenched from the melt and DFT then relaxed. One cell's values scatter about the glass's. Springs kept the hot anions from pairing. So fast a quench leaves more disorder than a real glass has, and the composition may really crystallise or unmix. VASP then calculated the cells in r²SCAN+rVV10 at one k-point, without spin. A cell counts as relaxed if no force is over 0.15 eV/Å. A learned potential proposes how the ions follow a strain or a field, and directions in which it slides are pinned. That can leave one cell's modulus a fifth too high. The moduli are Voigt's averages, an upper bound. Neighbours are counted within 1.32 times the cation's usual distance to its three nearest anions, and their means are over the cations. The mean bond length averages each kind of bond's median. The formation energy is from the elements' crystals and molecules, whose runs had their own cutoff and k-meshes, with no correction. The electrons' responses are plain r²SCAN's. The spectrum is of independent electrons on a finer mesh, with the empty bands raised by HSE06's shift. Tauc's line is fitted where α is 30,000 to 200,000 per cm, and no gap is given where it ends well below the cells' lowest transitions. The index is at 633 nm, from ε∞ in a finite field, with that spectrum's dispersion.", "check_against_measurements": {"summary": "Against measurements on dense films and bulk glasses of oxides and oxynitrides, this method's mean error, and its root-mean-square error in a change, were: density 1% low and 5% (45 cases); Young's modulus 18% low and 21% (29 cases); index 1% high and 3% (34 cases); dielectric constant κ 3% low and 37% (76 cases); Tauc gap 13% low and 23% (31 cases, and 1 with no value). Over amorphous materials of all sorts, they were 1% high and 2% for 50 bond lengths, and 1% high and 13% for 53 coordination numbers. No formation energy or thermal conductivity was compared.", "properties": {"density": {"bar": "met", "least_change_taken_as_resolved": "12%"}, "Young's modulus": {"bar": "missed, with an error in a change of 21% (23% among films), against a bar of 11% and 64% for predicting no change", "least_change_taken_as_resolved": "26%"}, "refractive index": {"bar": "missed, with an error in a change of 4.1% among films, against a bar of 3.5% and 19% for predicting no change", "least_change_taken_as_resolved": "7%"}, "dielectric constant κ": {"bar": "missed, with an error in a change of 37% (45% among films), against a bar of 15% and 90% for predicting no change", "least_change_taken_as_resolved": "57%"}, "Tauc gap": {"bar": "missed, with an error in a change of 23%, against a bar of 9% and 39% for predicting no change", "least_change_taken_as_resolved": "26%"}, "mean bond length": {"bar": "missed, with an error in a change of 2.7% among films, against a bar of 2% and 22% for predicting no change", "least_change_taken_as_resolved": "4%"}, "mean coordination number": {"bar": "missed, with an error in a change of 13% (15% among films), against a bar of 10% and 69% for predicting no change", "least_change_taken_as_resolved": "17%"}}}, "known_limit": "In the comparison with measurements, five of nine films with much La or Zr had a calculated κ of 1.6 to 1.8 times the measured one, though two of LaLuO₃ had a third too little. So a rise in κ that comes from adding either may not be real.", "atoms_in_the_cell": {"Al": 1, "Ba": 11, "O": 67, "Ta": 9, "Zr": 16}, "density_g_per_cm3": 5.952, "youngs_modulus_gpa": 74.803, "mean_coordination": 6.297, "mean_bond_length_angstrom": 2.311, "formation_energy_ev_per_atom": -3.416, "static_dielectric_constant": 18.288, "refractive_index": 1.991, "tauc_gap_ev": 5.27, "bulk_modulus_gpa": 74.954, "shear_modulus_gpa": 28.044, "electronic_dielectric_constant": 3.841, "hse06_gap_between_levels_at_gamma_ev": 5.099, "failures": [], "structure_from_the_learned_potential": {"cubic_cell_side_angstrom": 11.725, "positions_angstrom": {"Al": [[6.223, 4.876, 6.45]], "Ba": [[7.454, 9.158, 2.053], [8.65, 9.144, 6.247], [9.345, 1.112, 1.123], [1.435, 7.758, 5.332], [6.661, 3.688, 3.004], [8.169, 0.76, 8.661], [11.092, 2.822, 4.773], [9.284, 6.384, 3.928], [0.166, 4.996, 9.305], [4.773, 6.913, 8.874], [4.967, 10.018, 6.177]], "O": [[6.37, 3.154, 6.587], [9.421, 5.108, 6.31], [0.731, 6.868, 1.37], [1.098, 0.359, 11.723], [1.153, 9.856, 3.697], [6.223, 1.656, 1.292], [11.162, 4.923, 2.98], [6.252, 8.055, 11.312], [6.645, 5.555, 4.871], [2.072, 4.107, 1.806], [1.433, 1.248, 5.974], [0.647, 7.635, 10.293], [4.542, 5.25, 6.846], [0.57, 8.937, 7.547], [5.09, 4.301, 0.956], [8.177, 3.178, 11.616], [7.758, 5.923, 1.22], [3.987, 0.242, 4.583], [1.568, 5.201, 11.349], [10.098, 0.667, 10.505], [1.452, 9.222, 0.748], [10.074, 8.283, 2.461], [4.398, 5.304, 3.594], [7.053, 6.017, 7.549], [4.104, 7.823, 5.11], [11.408, 0.118, 4.282], [4.154, 2.48, 2.84], [4.737, 10.765, 1.102], [0.807, 2.345, 9.709], [3.884, 6.282, 11.377], [6.071, 1.405, 10.021], [8.989, 10.633, 3.913], [5.484, 7.369, 2.305], [7.371, 10.394, 11.358], [3.383, 9.255, 8.281], [3.577, 8.953, 11.19], [1.537, 2.095, 3.521], [11.6, 2.893, 1.083], [9.229, 4.411, 9.167], [6.838, 8.187, 4.567], [2.275, 10.495, 6.12], [6.502, 11.136, 3.259], [2.637, 0.105, 2.207], [7.615, 11.651, 6.162], [6.313, 9.453, 9.053], [9.245, 9.684, 8.703], [3.599, 3.115, 5.503], [9.964, 8.804, 11.068], [6.531, 5.058, 10.709], [10.511, 5.293, 0.072], [2.283, 5.885, 8.027], [6.203, 1.592, 4.311], [3.067, 2.175, 0.16], [4.903, 0.72, 7.592], [2.996, 2.841, 7.992], [0.738, 3.681, 7.083], [10.274, 7.112, 8.015], [3.875, 11.463, 10.458], [2.238, 0.396, 8.567], [10.701, 8.732, 4.953], [10.898, 10.541, 1.714], [8.821, 1.789, 3.73], [11.351, 0.842, 8.047], [2.003, 5.092, 5.176], [4.43, 3.408, 10.138], [0.54, 10.426, 9.577], [8.395, 6.852, 9.846]], "Ta": [[0.113, 0.59, 10.024], [1.92, 10.244, 7.937], [0.174, 4.873, 1.284], [5.409, 6.944, 4.155], [1.198, 1.93, 7.662], [2.749, 4.549, 6.848], [10.958, 10.115, 3.633], [7.775, 0.362, 4.351], [8.898, 5.772, 7.948]], "Zr": [[11.186, 8.654, 0.909], [3.032, 3.882, 3.678], [4.118, 1.466, 9.321], [1.627, 1.904, 1.485], [5.825, 6.305, 0.534], [4.896, 0.605, 2.567], [5.372, 10.055, 10.85], [3.322, 4.182, 11.657], [11.042, 8.704, 9.138], [2.12, 7.395, 11.59], [8.533, 5.152, 11.156], [2.734, 10.735, 0.393], [6.189, 2.903, 11.385], [8.006, 8.858, 10.134], [1.878, 0.024, 4.34], [5.01, 1.831, 5.931]]}}, "structure_relaxed_by_dft": {"cubic_cell_side_angstrom": 11.671, "positions_angstrom": {"Al": [[6.242, 4.783, 6.432]], "Ba": [[7.502, 9.004, 2.078], [8.617, 9.251, 6.265], [8.83, 0.748, 0.93], [1.456, 7.698, 5.305], [6.748, 3.683, 2.915], [8.229, 1.561, 8.333], [11.053, 2.792, 4.695], [9.282, 6.364, 4.105], [0.17, 4.969, 9.265], [4.782, 6.835, 8.846], [4.986, 9.94, 6.321]], "O": [[6.439, 3.058, 6.613], [9.344, 4.877, 6.364], [0.833, 6.828, 1.466], [1.025, 0.363, 11.65], [1.174, 9.773, 3.661], [6.159, 1.652, 1.186], [11.088, 4.904, 3.011], [6.243, 8.005, 11.281], [6.653, 5.465, 4.855], [2.067, 4.104, 1.803], [1.479, 1.23, 5.931], [0.558, 7.598, 10.363], [4.572, 5.161, 6.836], [0.603, 8.822, 7.542], [5.066, 4.285, 0.961], [8.135, 3.202, 11.635], [7.704, 5.91, 1.277], [4.04, 0.188, 4.549], [1.548, 5.2, 11.293], [9.948, 0.765, 10.388], [1.418, 9.195, 0.757], [10.065, 8.156, 2.5], [4.425, 5.275, 3.563], [7.028, 5.972, 7.515], [4.134, 7.748, 5.189], [11.399, 0.089, 4.275], [4.124, 2.455, 2.779], [4.681, 10.708, 1.083], [0.73, 2.363, 9.643], [3.873, 6.251, 11.339], [6.09, 1.511, 9.863], [8.975, 10.577, 3.967], [5.433, 7.388, 2.339], [7.319, 10.348, 11.355], [3.366, 9.209, 8.312], [3.551, 8.911, 11.153], [1.538, 2.091, 3.497], [11.553, 2.947, 1.03], [9.136, 4.292, 9.175], [6.877, 8.108, 4.582], [2.288, 10.416, 6.103], [6.641, 11.173, 2.997], [2.599, 0.103, 2.191], [7.472, 0.05, 6.106], [6.26, 9.376, 9.003], [9.22, 9.562, 8.664], [3.66, 3.087, 5.476], [9.865, 8.78, 11.063], [6.505, 5.087, 10.668], [10.471, 5.433, 0.115], [2.307, 5.857, 7.999], [6.181, 1.605, 4.19], [3.017, 2.151, 0.109], [4.794, 0.701, 7.537], [2.951, 2.833, 7.968], [0.735, 3.678, 7.022], [10.271, 6.996, 7.923], [3.872, 11.425, 10.389], [2.163, 0.401, 8.555], [10.664, 8.682, 4.976], [10.764, 10.429, 1.704], [8.811, 1.799, 3.633], [11.215, 0.884, 7.946], [2.034, 5.058, 5.141], [4.381, 3.447, 10.066], [0.451, 10.394, 9.49], [8.414, 6.803, 9.789]], "Ta": [[0.032, 0.615, 9.97], [1.897, 10.182, 7.92], [0.169, 4.874, 1.313], [5.416, 6.89, 4.181], [1.156, 1.915, 7.602], [2.761, 4.506, 6.823], [10.921, 10.034, 3.62], [7.761, 0.397, 4.273], [8.857, 5.694, 7.955]], "Zr": [[11.131, 8.538, 0.908], [3.043, 3.858, 3.651], [4.087, 1.481, 9.276], [1.577, 1.899, 1.46], [5.764, 6.297, 0.585], [4.887, 0.604, 2.508], [5.333, 9.994, 10.803], [3.29, 4.17, 11.613], [10.975, 8.614, 9.101], [2.121, 7.369, 11.576], [8.508, 5.158, 11.176], [2.689, 10.7, 0.377], [6.149, 2.96, 11.281], [7.965, 8.833, 10.093], [1.901, 11.661, 4.309], [5.026, 1.75, 5.858]]}}, "run_times": ["melt and quench on the learned potential PET-MAD-S 1.6 (with VASP's single points, to correct its pressure), 6 runs (98 to 104 atoms): 6,346 to 8,851 s each on 4 vCPUs (AMD EPYC).", "r²SCAN+rVV10 relaxation in VASP, 6 runs (98 to 104 atoms): 733 to 3,769 s each on 16 vCPUs (AMD EPYC).", "r²SCAN response to a field in VASP, 4 runs (98 to 104 atoms): 2,300 to 2,770 s each on 16 vCPUs (AMD EPYC).", "r²SCAN+rVV10 force constants in VASP, 4 runs (98 to 104 atoms): 566 to 979 s each on 16 vCPUs (AMD EPYC, Intel Xeon).", "r²SCAN+rVV10 elastic constants in VASP, 6 runs (98 to 104 atoms): 1,048 to 1,645 s each on 16 vCPUs (AMD EPYC).", "HSE06 levels in VASP, 4 runs (98 to 104 atoms): 314 to 576 s each on 16 vCPUs (AMD EPYC, Intel Xeon).", "r²SCAN optical spectrum in VASP, 4 runs (98 to 104 atoms): 853 to 1,584 s each on 16 vCPUs (AMD EPYC)."]}